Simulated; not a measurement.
{"formula": "Ti2Ni", "space_group": "I4/mcm", "property": "plasma frequency and Fermi velocity", "method": {"name": "r²SCAN", "program": "The DFT code and BoltzTraP2 26.3.1", "known_error": "In our tests on 28 metals, its plasma frequencies missed the measured ones by 13% in the median and were mostly too high, most of all in the magnets Fe and FeSn, at 1.7 and 2.6 times the measured."}, "notes": ["BoltzTraP2 interpolated the bands from 343 irreducible k-points. The sums over the Fermi surface are at 300 K, without spin–orbit coupling. The plasma frequency is Drude's, unscreened. All electrons are taken to have one mean free path λ, which isn't calculated. Correlations that make electrons heavier are left out.", "These are the figures of the magnetic order that is given, and can change much with that order.", "The remaining notes are on the crystal's structure and ground state.", "r²SCAN can give a metal moments that are too large, or that the real one lacks, and can choose the wrong order."], "structure": {"cell": {"a": 6.018, "c": 4.951}, "sites": [["Ti", "8h", 0.1621, 0.6621, 0], ["Ni", "4a", 0, 0, 0.25]], "relaxed_in": "r²SCAN", "starting_structure": "a calculated one from the Alexandria database"}, "values": {"plasma_frequency_eV": 2.16, "rms_fermi_velocity_1e5_m_per_s": 1.65, "resistivity_times_mean_free_path_1e-16_ohm_m2": 18.9, "lowest_plasma_frequency_eV": 2.0, "highest_plasma_frequency_eV": 2.45, "resistivity_times_mean_free_path_along_best_axis_1e-16_ohm_m2": 16.3, "resistivity_times_mean_free_path_along_worst_axis_1e-16_ohm_m2": 20.5}, "ground_state": {"method": "r²SCAN", "program": "dft", "energy_above_hull_meV_per_atom": 10, "magnetic_order": "antiferromagnetic"}, "notes_on_the_results": {"notes": ["The plasma frequency is 2.00 eV in the ab plane and 2.45 along c, with a root mean square of 2.16. On their own k-mesh, these sums have 0.98 states per eV and atom at the Fermi level.", "The resistivity times λ is 20.5 × 10⁻¹⁶ Ω m² in the ab plane and 16.3 along c, with a harmonic mean of 18.9.", "The remaining notes are on the crystal's structure and ground state.", "The crystal lies 10 meV per atom above another structure of this formula, a measured one (COD 1527848) in space group Fd-3m."]}, "run_times": {"this_property": ["r²SCAN single point with band energies, 3 runs (6 atoms, 10×10×10 k-mesh, spin-polarised): from 19 s (bands at 136 k-points) to 34 s (bands at 320 k-points) on 16 vCPUs (Intel Xeon), summing to 78 s.", "BoltzTraP2, band interpolation and Boltzmann transport, 2 runs (6 atoms, 16 bands): 7 s (136 irreducible k-points) and 7 s (343 irreducible k-points) on 4 vCPUs (AMD EPYC).", "Together these used 22 vCPU-minutes."]}}